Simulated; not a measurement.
{"formula": "BaMo2O2(P2O7)2", "space_group": "P2_1/c", "property": "surface energy and band edges", "of": {"face": "(0 1 0)", "termination": "half a plane of O, with half a plane of O at 0.90 Å, MoP at 1.15 Å, O at 1.39 Å, O at 1.61 Å, O at 1.69 Å, O at 2.45 Å, P at 2.83 Å, O at 3.04 Å, O at 3.15 Å, Ba at 3.52 Å, O at 3.89 Å, O at 4.00 Å, P at 4.21 Å, O at 4.59 Å, O at 5.35 Å, O at 5.44 Å, O at 5.66 Å, MoP at 5.90 Å, 2 O at 6.18 Å, 2 O at 7.08 Å and MoP at 7.35 Å beneath it as cut"}, "method": {"name": "r²SCAN+U (U = 2.7 eV on Mo) on a slab, with HSE06 for the band edges that are marked so", "program": "dft", "known_error": "Magnets with a gap are untested, and on ten faces of other crystals ionisation energies were on average 0.8 eV too low in r²SCAN and 0.4 eV off in HSE06, and up to 1.7 and 1.1 too low. No slab in those tests had a U."}, "notes": ["The slab was started in the crystal's magnetic order, and no other was tried at the face.", "The band edges are the crystal's own, and leave out the face's states in the gap.", "The moments are sizes, for each element's outermost atoms, however deep those lie. Each is within a sphere whose radius is about 0.4 of its atom's shortest bond, so a change in that bond at the face changes the value by that alone.", "The cut isn't flat, but goes round some atoms.", "The cut breaks 8.1 Mo–O (2.03 to 2.18 Å) and 4.0 Ba–O (3.10 Å) bonds per nm², for the two new faces together.", "In the slab's middle, the orbitals that have a U started from the crystal's own filling. Near its faces they went on from a thinner slab's, which had started from that too. The free atoms were slightly shaken. The outer ions' other fillings weren't searched, and one may lie lower.", "The slab is bare and stoichiometric. A learned potential (PET-OMat) chose its cut and starting positions, from which r²SCAN+U relaxed it, with its middle held. A reconstruction may have been missed.", "The remaining notes are on the crystal's structure and ground state.", "A real form can lie above another if it is made at high pressure or temperature. DFT can also misrank two forms, as r²SCAN puts rutile above anatase, and hcp Co above bcc.", "The gap in r²SCAN+U may be too narrow, but a U on Mo or W can also open a gap in a crystal that is really a metal.", "r²SCAN+U can choose the wrong magnetic order, or give one to a crystal that really has none.", "A U can give moments to a compound with one d electron that really has none, as it does the metal SrVO₃, and VO₂, whose ions really pair."], "caution": "Some of these results are doubtful; see the notes after them.", "values": {"surface_energy_J_per_m2": 1.24, "ionisation_energy_eV": 7.68, "electron_affinity_eV": 4.88, "ionisation_energy_hse06_eV": 7.84, "electron_affinity_hse06_eV": 4.54, "gap_at_face_eV": 1.26, "filled_surface_states_above_valence_top_eV": 0.39, "empty_surface_states_below_conduction_bottom_eV": 1.16, "tensile_surface_stress_averaged_over_directions_N_per_m": 1.7, "outer_atoms_move_out_from_slab_middle_A": {"O": 0.34}, "moment_within_spheres_of_topmost_atoms_μB": {"Mo": 0.4}, "their_moment_within_spheres_in_the_crystal_μB": {"Mo": 0.43}}, "structure": {"cell": {"a": 6.482, "b": 12.419, "c": 9.184, "beta": 123.85}, "sites": [["Ba", "2a", 0, 0, 0], ["Mo", "4e", 0.4601, 0.1895, 0.6601], ["P", "4e", 0.1238, 0.6931, 0.9338], ["P", "4e", 0.3447, 0.5556, 0.2499], ["O", "4e", 0.1547, 0.211, 0.6627], ["O", "4e", 0.1802, 0.5297, 0.3086], ["O", "4e", 0.1824, 0.5863, 0.0459], ["O", "4e", 0.1884, 0.6719, 0.8001], ["O", "4e", 0.2753, 0.7165, 0.5594], ["O", "4e", 0.326, 0.1542, 0.4516], ["O", "4e", 0.4664, 0.1474, 0.1517], ["O", "4e", 0.4938, 0.5387, 0.7419]], "relaxed_in": "r²SCAN+U (U = 2.7 eV on Mo)", "starting_structure": "a measured one from the Crystallography Open Database", "slab": {"atoms": 92, "thickness_A": 24.8, "surface_cell": {"a": 6.48, "b": 7.75, "gamma": 79.8}}}, "ground_state": {"method": "r²SCAN+U", "program": "dft", "energy_above_hull_meV_per_atom": 6, "magnetic_order": "antiferromagnetic", "kind_of_order_is_decided_in_this_method": false}, "notes_on_the_results": {"notes": ["Those differ slightly, which adds to the error of any difference between the runs, and can by itself fail a check.", "In HSE06 the crystal and the slab may have their open shells in different states, so its band edges are less sure.", "Another cut of this face, which the learned potential puts about as low or lower, wasn't calculated to the end or failed a check.", "The remaining notes are on the crystal's structure and ground state.", "The crystal lies 6 meV per atom above another structure of this formula, one from the Materials Project in space group P2_1/c too but with its atoms arranged differently.", "The magnetic order is undecided, since the lowest states are too close to rank with confidence.", "The gap depends on the order: in r²SCAN+U and on the same k-points, another state, with a net moment of 1.0 μB per formula unit, has a gap that is 0.06 eV narrower."]}, "run_times": {"this_property": ["The learned potential PET-OMat, first guess at the structure, which DFT may not use (46 atoms): 22 s on 4 vCPUs (AMD EPYC).", "The learned potential PET-OMat, screening and relaxations of candidate slabs, 4 runs: from 5.0 min (at most 96 atoms, 1 face) to 17 min (at most 96 atoms, 6 faces) on 16 vCPUs (AMD EPYC), summing to 44 min.", "r²SCAN+U relaxation in a fixed cell, 9 runs (spin-polarised): from 73 s (46 atoms, 24 k-points, 7 steps) to 12 min (230 atoms, 4 k-points, cell with vacuum, 8 steps) on 16 vCPUs (AMD EPYC), summing to 45 min.", "r²SCAN+U single point, 16 runs (spin-polarised): from 24 s (46 atoms, 4 k-points, cell with vacuum) to 19 min (92 atoms, 63 k-points, cell with vacuum) on 16 vCPUs (AMD EPYC), summing to 55 min.", "r²SCAN+U single point (138 atoms, 45 k-points, spin-polarised, cell with vacuum): 25 min on 32 vCPUs (AMD EPYC).", "r²SCAN+U single point with band energies, 4 runs (spin-polarised): from 22 s (46 atoms, 12 k-points, bands at 1 k-point) to 19 min (230 atoms, 4 k-points, bands at 14 k-points, cell with vacuum) on 16 vCPUs (AMD EPYC), summing to 31 min.", "HSE06 single point with band energies, 2 runs (46 atoms, 12 k-points, bands at 4 k-points, spin-polarised): 92 s to 1.9 min each on 32 vCPUs (AMD EPYC).", "PBEsol+U single point, 2 runs (46 atoms, 6 k-points, spin-polarised): 33 to 45 s each on 4 vCPUs (AMD EPYC).", "PBEsol+U search for the lowest filling of the orbitals (46 atoms, 6 k-points, spin-polarised, light settings): 88 s on 4 vCPUs (AMD EPYC).", "HSE06 single point, 2 runs (2 k-points, spin-polarised, cell with vacuum): 28 min (92 atoms) and 2.1 h (138 atoms) on 32 vCPUs.", "HSE06 single point (46 atoms, 4 k-points, spin-polarised, cell with vacuum): 23 min on 16 vCPUs (AMD EPYC).", "r²SCAN+U single point (138 atoms, 8 k-points, spin-polarised, cell with vacuum): 18 min on 32 vCPUs (AMD EPYC).", "Together these used 159 vCPU-hours.", "These runs were for 5 cuts of its faces together."]}}